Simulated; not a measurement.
{"formula": "LaYAsS", "space_group": "R3m", "property": "electric field gradients and quadrupole couplings", "method": {"name": "r²SCAN+rVV10", "program": "dft", "known_error": "In our tests on 74 crystals, 83 quadrupole couplings of various elements lay typically 10% from the measured ones, and within 25% four times in five, though small ones can be far off."}, "notes": ["The gradients are for atoms at rest. Vzz is the tensor's principal value of largest size. A coupling is the size of eQVzz/h, for the isotope's tabulated quadrupole moment Q (Stone, IAEA, INDC(NDS)-0833, 2021)."], "caution": "Some of these results are doubtful; see the notes after them.", "values": {"sites": {"La": {"Vzz_1e21_V_per_m2": -0.27, "asymmetry": 0.0, "isotope": "139La", "quadrupole_coupling_size_MHz": 1.35, "highest_NQR_line_MHz": 0.289}, "Y": {"Vzz_1e21_V_per_m2": 0.74, "asymmetry": 0.0}, "As": {"Vzz_1e21_V_per_m2": 1.38, "asymmetry": 0.0, "Vzz_axis": "along c", "isotope": "75As", "quadrupole_coupling_size_MHz": 10.4, "highest_NQR_line_MHz": 5.18}, "S": {"Vzz_1e21_V_per_m2": -1.16, "asymmetry": 0.0, "isotope": "33S", "quadrupole_coupling_size_MHz": 1.94, "highest_NQR_line_MHz": 0.972}}}, "structure": {"cell": {"a": 4.133, "c": 20.227}, "sites": [["La", "3a", 0, 0, 0], ["Y", "3a", 0, 0, 0.4992], ["As", "3a", 0, 0, 0.2444], ["S", "3a", 0, 0, 0.7554]], "relaxed_in": "r²SCAN+rVV10", "starting_structure": "a calculated one from the Alexandria database"}, "ground_state": {"method": "r²SCAN+rVV10", "program": "dft", "energy_above_hull_meV_per_atom": 27, "magnetic_order": "none"}, "notes_on_the_results": {"notes": ["By Löwdin's projections, As's p orbital along the axis of Vzz holds 1.33 electrons, and the two across it 1.33 each on average. These counts move charge from anions to cations, so they compare only between sites with like neighbours, and to about 0.03 electron. In our tests an imbalance of under 0.2 electron followed the gradient poorly.", "At La, Y and S, a coarser mesh of k-points may change the gradient by up to a quarter, or by 0.04 × 10²¹ V/m² where it is small."]}, "run_times": {"this_property": ["r²SCAN+rVV10 single point with electric field gradients, 2 runs (4 atoms): 15 s (4,000 k-points) and 28 s (10,976 k-points) on 16 vCPUs (AMD EPYC).", "r²SCAN+rVV10 single point (4 atoms, 2,048 k-points): 32 s on 4 vCPUs (AMD EPYC).", "Together these used 14 vCPU-minutes."]}}